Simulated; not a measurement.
{"formula": "Sc2RuBi", "space_group": "P4/mmm", "property": "plasma frequency and Fermi velocity", "method": {"name": "r²SCAN", "program": "The DFT code and BoltzTraP2 26.3.1", "known_error": "In our tests on 28 metals, its plasma frequencies missed the measured ones by 13% in the median and were mostly too high, most of all in the magnets Fe and FeSn, at 1.7 and 2.6 times the measured."}, "notes": ["BoltzTraP2 interpolated the bands from 544 irreducible k-points. The sums over the Fermi surface are at 300 K, without spin–orbit coupling. The plasma frequency is Drude's, unscreened. All electrons are taken to have one mean free path λ, which isn't calculated. Correlations that make electrons heavier are left out."], "values": {"plasma_frequency_eV": 4.8, "rms_fermi_velocity_1e5_m_per_s": 8.4, "resistivity_times_mean_free_path_1e-16_ohm_m2": 19.8, "lowest_plasma_frequency_eV": 3.08, "highest_plasma_frequency_eV": 5.46, "resistivity_times_mean_free_path_along_best_axis_1e-16_ohm_m2": 16.5, "resistivity_times_mean_free_path_along_worst_axis_1e-16_ohm_m2": 33.1}, "structure": {"cell": {"a": 3.265, "c": 7.939}, "sites": [["Sc", "2g", 0, 0, 0.1931], ["Ru", "1c", 0.5, 0.5, 0], ["Bi", "1d", 0.5, 0.5, 0.5]], "relaxed_in": "r²SCAN", "starting_structure": "a calculated one from the Alexandria database"}, "ground_state": {"method": "r²SCAN", "program": "dft", "energy_above_hull_meV_per_atom": 124, "magnetic_order": "none"}, "notes_on_the_results": {"notes": ["The plasma frequency is 5.46 eV in the ab plane and 3.08 along c, with a root mean square of 4.80. On their own k-mesh, these sums have 0.26 states per eV and atom at the Fermi level.", "The resistivity times λ is 16.5 × 10⁻¹⁶ Ω m² in the ab plane and 33.1 along c, with a harmonic mean of 19.8."]}, "run_times": {"this_property": ["r²SCAN single point with band energies, 5 runs (4 atoms, 576 k-points): from 12 s (bands at 92 k-points) to 21 s (bands at 320 k-points) on 4 vCPUs (AMD EPYC), summing to 86 s.", "BoltzTraP2, band interpolation and Boltzmann transport, 3 runs (4 atoms, 4 bands): from 10 s (228 irreducible k-points) to 13 s (92 irreducible k-points) on 4 vCPUs (Intel Xeon), summing to 33 s.", "Together these used 7.9 vCPU-minutes."]}}